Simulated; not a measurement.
{"step": "TaCl5* + AlCl3* → AlCl4* + TaCl4*", "face": "Al₃Ta(110)", "about": "Part of a network of reactions for the thermal atomic layer deposition of Al3Ta on itself. The slab was cut from the crystal at rev-vdW-DF2's lattice (a = 3.846, c = 8.550 Å), and is 8.1 Å thick, with its lowest 57% of atoms held and Al outermost. In rev-vdW-DF2 it had the lowest surface energy of 23 endings of 9 low-index faces that aren't polar, each in its smallest cell, at chemical potentials midway between those of the film's equilibria with its two neighbouring solids. In rev-vdW-DF2's tests of this slab with Cl, CO and an adatom, a finer k-mesh than the energies' moved an energy of adsorption by up to 0.01 eV (0.7%), a wider cell (where the site was the same) by 0.01 eV (0.6%), and more held layers by 0.04 eV (2.3%), where the percentages are of those energies' mean size.", "method": "Plane-wave PAW DFT in our DFT code. rev-vdW-DF2 made the structures and vibrations, from starts that learned potentials proposed, and r²SCAN+rVV10, optB88-vdW and RPBE are single points on those structures. optB88-vdW is close kin to rev-vdW-DF2, so their agreement shows little, and RPBE has no dispersion, so it binds large fragments too weakly. A star marks what is adsorbed. Each fragment is alone in its cell on a clean face, where a film that grows is crowded and rough. Energies are electronic, with no zero-point energy unless they say so. The slab is Al88Ta24, with its lowest 64 atoms held, in a cell of 1.86 nm² by 25 Å, with a dipole correction. Its k-mesh is 2×2 shifted for structures and 3×3 shifted for energies, which are extrapolated from a Gaussian smearing of 0.2 eV. Each energy had a search for lower electronic states. rev-vdW-DF2's also tested for a magnet, and the other methods have spin only where it found one. Wavenumbers are with the slab held still, so by the reduced mass the stretch of a bond to one of its atoms is too low, by up to about half where that atom is much the lighter. Reactants and products are each at their lowest found, and apart, from runs that aren't among those timed here. For a metal complex that any cycle doses, a whole silane, H2, O2, O3 and N2O, that is only among the forms in which it lands from the gas. Atoms count as bonded within 1.22 times the sum of their covalent radii plus 0.1 Å, and hollows of different stacking aren't told apart.", "search": "The learned potential PET-MAD began 18 scans and 40 guesses with the bonds half made, and refined the lowest, which it also tried at 24 other places. Another learned potential climbed from 32 copies of the lowest tops. DFT tried 4 of the lowest paths, and a lower one may exist. Moves between sites and conformers are taken to be faster than the step. One calculator jumped between all these structures, which is the likely cause of any warning on its trajectory's energy.", "known_errors": ["Against 15 barriers of small molecules on Ru, Rh, Ir and NiAl, derived from measurements (three are those of functionals that match molecular beams, one of them RPBE), the mean absolute error was 0.41 eV (46% of the mean size) in rev-vdW-DF2, 0.50 (55%) in r²SCAN+rVV10, 0.35 (39%) in optB88-vdW and 0.16 (18%) in RPBE. On average rev-vdW-DF2 put the 7 from the gas 0.56 eV (77%) too low, the 5 splittings on the surface 0.29 eV (31%) too low and the 3 recombinations 0.28 eV (22%) too high. In rev-vdW-DF2, 29 differences between them of over 0.2 eV (0.87 on average) were 58% off, and 86% had the right sign. So rev-vdW-DF2 missed our pass mark (0.2 eV and 25%, with differences under 50% off and 85% right in sign). RPBE met it. Trends between faces are barely tested. No measured case had a halogen, a precursor or a large ligand, or was on Mo or a silicide.", "In all 26 whole reactions that were checked against tabulated enthalpies (of metal halides, carbonyls and RuO₄), all four methods put the way from the gaseous precursor to the film too far uphill, by a mean 1.6 to 1.9 eV a molecule (47% to 57% of the mean size). Their spread doesn't show this error, and how it's shared among the steps is unknown.", "A random 162 steps were searched again on PET-MAD alone, about three times as hard and from another seed. In rev-vdW-DF2 its top was over 0.1 eV lower (about 14% of a typical barrier) in 24, and that much higher in 11. Only 10 of the lower ones were converged saddles that lead to the products, and those were at most 0.5 eV lower.", "As a test of the program alone, VASP made r²SCAN+rVV10 single points on the same structures for 1099 steps of smaller fragments without spin. Its barriers differed from our DFT code's by a mean 0.004 eV (0.6% of their mean size), and by at most 0.03."], "outcome": "The top is a saddle that was converged on DFT's forces, with a negative curvature along its mode. DFT relaxations from its two sides gave the structures before and after it. Those could stop at 0.05 eV/Å, so either may be a shelf and no true minimum.", "top_above_the_reactants_eV": {"rev-vdW-DF2": 0.64, "r²SCAN+rVV10": 0.82, "optB88-vdW": 0.65, "RPBE": 0.96, "range": "0.32 eV, 42% of their mean size (0.18 eV without RPBE)"}, "reaction_energy_eV": {"rev-vdW-DF2": -0.8, "r²SCAN+rVV10": -0.69, "optB88-vdW": -0.75, "RPBE": -0.61, "range": "0.19 eV, 27% of their mean size (0.11 eV without RPBE)", "signs": "agree"}, "rates": {"about": "By transition-state theory, at kT/h over the highest in free energy of the top and the two sides, with no tunnelling, diffusion or count of equivalent paths. Where two fragments meet, a constant is per site, and is to be multiplied by both coverages. The adsorbate's atoms vibrate harmonically on a rigid slab, with imaginary modes and those under 50 cm⁻¹ raised to that, which understates the entropy of what is loosely bound.", "°C": [200, 300, 400], "forward": {"rev-vdW-DF2_zero_point_change_to_the_top_eV": -0.01, "rev-vdW-DF2_prefactor_over_the_top_at_300_°C_per_s": "1.1e+12", "log10_rate_constant_per_s": {"rev-vdW-DF2": [5.4, 6.6, 7.4], "r²SCAN+rVV10": [3.4, 4.9, 6.0], "optB88-vdW": [5.2, 6.4, 7.3], "RPBE": [1.9, 3.7, 4.9], "range": [3.5, 2.9, 2.5], "range_without_RPBE": [2.0, 1.7, 1.4]}}, "backward": {"rev-vdW-DF2_zero_point_change_to_the_top_eV": 0.0, "rev-vdW-DF2_prefactor_over_the_top_at_300_°C_per_s": "2.5e+12", "log10_rate_constant_per_s": {"rev-vdW-DF2": [-2.8, -0.2, 1.7], "r²SCAN+rVV10": [-3.7, -0.9, 1.1], "optB88-vdW": [-2.5, 0.1, 2.0], "RPBE": [-4.3, -1.4, 0.7], "range": [1.8, 1.5, 1.3], "range_without_RPBE": [1.2, 1.0, 0.9]}}}, "in_rev-vdW-DF2": {"apart": {"TaCl5*": "Ta to 4 Al and 1 Ta; Cl to 1 Al (×4)", "AlCl3*": "Al to 4 Al and 1 Ta; Cl to 1 Al (×2)", "AlCl4*": "Al to 4 Al and 1 Ta; Cl to 1 Al (×4)", "TaCl4*": "Ta to 4 Al and 1 Ta; Cl to 1 Al (×4)"}, "along_the_path": {"before": {"eV_against_the_top_on_the_structures_mesh": -0.27, "parting_Ta1–Cl4_Å": 2.55, "forming_Cl4–Al7_Å": 3.6, "bonded": "Ta to 3 Al and 1 Ta; Cl to 1 Al (×6); Al to 4 Al and 1 Ta"}, "top": {"eV_against_the_top_on_the_structures_mesh": 0.0, "parting_Ta1–Cl4_Å": 3.3, "forming_Cl4–Al7_Å": 2.89, "bonded": "Ta to 4 Al and 1 Ta; Cl to 1 Al (×6); Cl to 2 Al; Al to 4 Al and 1 Ta"}, "after": {"eV_against_the_top_on_the_structures_mesh": -0.09, "parting_Ta1–Cl4_Å": 3.93, "forming_Cl4–Al7_Å": 2.33, "bonded": "Ta to 4 Al and 1 Ta; Cl to 1 Al (×6); Cl to 2 Al; Al to 4 Al and 1 Ta"}}, "at_the_top": {"bonds_to_the_slab_Å": {"Ta1–Al(s)": [2.61, 3.02, 3.25, 3.3], "Ta1–Ta(s)": [2.96], "Cl2–Al(s)": [2.37], "Cl3–Al(s)": [2.37, 2.63], "Cl4–Al(s)": [2.25], "Cl6–Al(s)": [2.28], "Al7–Ta(s)": [2.72], "Al7–Al(s)": [2.86, 2.94, 2.94, 3.03], "Cl8–Al(s)": [2.42], "Cl9–Al(s)": [2.36], "Cl10–Al(s)": [2.44]}, "own_bonds_Å": {"Ta1–Cl2": 2.61, "Ta1–Cl3": 2.65, "Ta1–Cl5": 2.39, "Ta1–Cl6": 2.55, "Al7–Cl8": 2.33, "Al7–Cl9": 2.38, "Al7–Cl10": 2.33}, "bader_charge_e": -3.7, "bader_charges_e": {"Ta1": 0.97, "Cl2": -0.72, "Cl3": -0.79, "Cl4": -0.81, "Cl5": -0.55, "Cl6": -0.74, "Al7": 1.49, "Cl8": -0.85, "Cl9": -0.84, "Cl10": -0.85}, "work_function_eV": {"clean": 4.01, "with_it": 4.96}, "d_band_centre_of_the_bonded_atoms_when_clean_eV": 0.47, "largest_move_of_a_slab_atom_Å": 0.24, "wavenumbers_cm-1": "78i 36 53 62 63 70 79 84 98 115 122 136 139 142 157 163 165 179 186 194 211 216 219 237 252 275 279 310 326 354", "structure_Å": "Ta1 0.00 0.00 1.60; Cl2 1.16 -2.26 2.20; Cl3 2.54 0.63 2.04; Cl4 0.07 3.22 2.32; Cl5 0.07 0.19 3.98; Cl6 -2.42 0.38 2.29; Al7 -0.08 6.00 1.50; Cl8 -2.16 5.54 2.43; Cl9 -0.20 8.21 2.37; Cl10 2.07 5.97 2.41; Ta(s) -0.47 0.80 -1.21; Al(s) 1.62 -0.92 -1.12; Al(s) -0.91 -1.90 0.06; Al(s) -2.88 0.00 0.09; Al(s) 1.93 1.67 0.00; Al(s) 1.37 -3.34 0.09; Al(s) 4.04 -0.09 0.01; Al(s) -0.27 3.32 0.09; Ta(s) -0.02 5.86 -1.21; Al(s) 0.23 8.45 0.06; Al(s) -2.47 5.04 0.08; Al(s) 2.42 6.65 0.09"}}, "notes": ["Whatever has over nine atoms other than H is in a wider cell than the rest. Each energy is taken against its own cell's clean slab."], "doubts": ["Some of these results are doubtful; see the notes after them."], "notes_on_the_results": {"doubts": ["TaCl4* had the program's warning on its electronic state: unconfirmed state."]}, "run_times": ["a search for a fragment's poses with the learned potential PET-MAD (118 atoms): 1,139 s on 16 vCPUs (Intel Xeon).", "a search for a step's saddles with the learned potential PET-MAD (122 atoms): 1,767 s on 16 vCPUs (AMD EPYC).", "rev-vdW-DF2 search for a saddle and its ends in our DFT code, with the learned potential PET-MAD choosing the steps, 2 runs (122 atoms): 1,546 to 2,631 s each on 16 vCPUs (AMD EPYC).", "rev-vdW-DF2 relaxation of a slab in our DFT code (112 atoms): 74 s on 16 vCPUs (AMD EPYC).", "rev-vdW-DF2 single point on a slab in our DFT code, with a search for lower electronic states, 2 runs (112 atoms): 47 to 357 s each on 16 vCPUs (AMD EPYC, Intel Xeon).", "r²SCAN+rVV10 single point on a slab in our DFT code, with a search for lower electronic states, 2 runs (112 to 122 atoms): 154 to 479 s each on 16 vCPUs (AMD EPYC, Intel Xeon).", "optB88-vdW single point on a slab in our DFT code, with a search for lower electronic states, 2 runs (112 to 122 atoms): 84 to 89 s each on 16 vCPUs (AMD EPYC).", "RPBE single point on a slab in our DFT code, with a search for lower electronic states, 2 runs (112 to 122 atoms): 47 to 111 s each on 16 vCPUs (AMD EPYC).", "searches for saddles and their ends with a learned potential, and not DFT (122 atoms): 34 s on one shared H100.", "rev-vdW-DF2 single point on a slab in our DFT code, with a search for lower electronic states (122 atoms): 432 s on 32 vCPUs (AMD EPYC).", "rev-vdW-DF2 force constants of an adsorbate by finite differences in our DFT code, 2 runs (122 atoms): 1,816 to 4,247 s each on 16 vCPUs (Intel Xeon)."]}